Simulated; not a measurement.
{"property": "core-level binding energies and their shifts (XPS)", "surface": "bare Cu(100)", "species": "MgCp2 (bis(cyclopentadienyl)magnesium), after a reaction on the surface. It is split into C5H5Mg (bonded to the surface's Cu) and C5H5 (bonded to the surface's Cu). Within the adsorbate 5 Mg–C bonds opened.", "structure_from": "r²SCAN+rVV10 in our DFT code relaxed it, after a search with a learned potential. That search was for the whole adsorbate and met this product on the way, so other products may lie lower, and the barrier to it wasn't calculated. In that functional it lies at -2.19 eV from the clean slab and the free adsorbate.", "series": ["Core levels of the products of the adsorption of the compounds MCp2 on bare Cu(100), changing the central atom M"], "slab": "The slab was cut from the bulk crystal, with 4 atomic layers. The lowest 2 are held at the bulk's places. Here its cell has 64 Cu, Mg, 10 C and 10 H in all, on 1.01 nm², which makes 0.99 of the added species per nm².", "definition": "A binding energy is the energy that takes one electron out of that atom's core shell, with the other electrons relaxed and the nuclei held, as in the main line of an X-ray photoelectron spectrum (XPS). It counts from the Fermi level. For a shift from a gas, the clean face's work function is added. A shift is this line less the other, so that a positive one is a higher binding energy. Its initial-state part is the change in the depth of the shell's Kohn–Sham level without a hole, and its final-state part is the rest, which is negative where the hole is better screened. Satellites, multiplets and vibrations are left out.", "method": "Plane-wave PAW DFT in VASP 6.6.1, in r²SCAN, RPBE and PBEsol, all on that one structure, with a cutoff of 450 eV, real-space projectors, Gaussian smearing of 0.15 eV, a shifted 4×4 mesh, and the Coulomb kernel cut off across the vacuum. The PAW files are Cu, Mg_GW, C and H. Each energy is the difference of two self-consistent total energies, with and without the hole (ΔSCF). The hole is spherical and has no spin, and the rest of the core is frozen. The runs have no spin. The electron goes to the Fermi level. Our own classical correction, for a charge and its mirror image with the calculated dipole, takes out the repulsion of the hole's periodic images. Charges are Bader's, from critic2, and count the hole's own. They're only a rough guide to a shift, since a hole makes its atom's basin swell, and the border between two atoms of one element moves easily. So a species' gain of Bader electrons overstates what the hole draws from the slab, most of all where its atom is bonded to the surface. A bond here is a distance within about 0.4 Å of the sum of two covalent radii.", "scale": "The calculation gives only differences, so each functional is made to match one measured line of each element, which no shift depends on: Mg 2p3/2 at 49.5 eV from the Fermi level in magnesium (as given by the X-Ray Data Booklet); C 1s at 290.84 eV in CH4 gas (as given by Wang and Chong, 2025); Cu 2p3/2 at 932.7 eV from the Fermi level in copper (as given by the X-Ray Data Booklet).", "known_errors": "Our lab check was on faces of metals, clean and with atoms or small molecules. r²SCAN missed 19 measured shifts of the substrate's own top atoms by 0.07 eV on average, or 20% of their mean size (RPBE by 0.06 eV and PBEsol by 0.06 eV), and by 0.1 at most, and had the right sign in 15 of the 15 of 0.2 eV or more. It missed 34 binding energies by 0.20 eV on average, or 0.05% (RPBE by 0.26 eV and PBEsol by 0.27 eV), and by 0.7 at most. In a change of those from one species or surface to another it missed by 0.29 eV, or 23% of the changes' mean size. That met our own marks. It had no case like this one, with such a species on this sort of substrate, so these values' errors may be larger. The scale of Mg is set in a metallic crystal, and carries over to other materials less well. On such scales r²SCAN's binding energies of gases were off from measurements by -0.1 to +0.1 eV for Sn, -1.2 to -0.3 eV for Ti, -1.1 to -0.3 eV for Cr, +0.3 to +0.4 eV for Fe and +0.2 to +0.9 eV for Co (at most 0.3%), and no other element was tested. A distance between such a line and another element's has that error too, and shifts between like compounds should be surer. On the molecules by which we chose the PAW files, r²SCAN's shifts differed on average from those of all-electron PySCF, whose whole core relaxes, by 0.29 eV for Mg (12%; 4 molecules; 0.07 eV in the final-state part alone), 0.05 eV for C (1%; 10 molecules; 0.03 eV in the final-state part alone) and 0.09 eV for Cu (16%; 3 molecules; 0.10 eV in the final-state part alone). In tests on Al, Cu or Ru, a line moved by 0.02 eV on average and 0.07 at most with the holes twice as far apart, at the same coverage (6 holes, in PBEsol); by 0.01 eV on average and 0.02 at most with a finer k-mesh (6 holes, in PBEsol); by 0.04 eV on average and 0.14 at most with a cutoff of 600 eV and exact projectors (6 holes, in r²SCAN). At the top of a tall species the holes' distance moved one by 0.11 eV. No thicker slab of a metal was tested. No shift of a surface species from a free molecule was checked against measurements, and such a one also has the error of the face's vacuum level. The lines are for this coverage, and include the field of the species in the other cells. In three PBEsol tests outside metals, a quarter of the coverage moved a line by 0.14 to 0.37 eV, or 14 to 27% of the species' change to the vacuum level. A line also depends on its structure: bonds 0.02 Å shorter moved one molecule's Hf 4f by 0.22 eV.", "substrate": {"about": "Its own lines are of a hole in a supercell of 64 atoms of the bulk crystal, at the slab's calculated lattice. The scales' crystals have lattices of their own, so even a pure metal's line can differ a little from the one that sets its scale.", "binding_energy_eV": {"Cu 2p3/2": {"r²SCAN": 932.8, "RPBE": 932.81, "PBEsol": 932.81}}, "clean_face's_work_function_eV": {"r²SCAN": 4.59, "RPBE": 4.37, "PBEsol": 4.68}, "work_function_with_the_species_in_r²SCAN_eV": 4.25}, "lines": [{"line": "Mg 2p3/2", "atom": "Mg1", "which_is": "Mg in C5H5Mg, bonded to 5 C, and to 4 Cu of the surface", "atoms_like_it_with_itself": 1, "bond_lengths_ang": {"C": [2.34, 2.34, 2.35, 2.35, 2.35], "surface Cu": [2.69, 2.7, 2.78, 2.79]}, "height_over_the_clean_face's_outermost_heavy_atom_ang": 2.1, "binding_energy_eV": {"r²SCAN": 49.86, "RPBE": 49.86, "PBEsol": 49.76}, "shifts": [{"from": "free MgCp2's Mg bonded to 10 C", "eV": {"r²SCAN": -2.21, "RPBE": -2.29, "PBEsol": -2.06}, "initial-state_part_in_r²SCAN_eV": 0.45, "final-state_part_in_r²SCAN_eV": -2.66}], "in_r²SCAN": {"bader_charge_without_and_with_the_hole_e": [1.52, 1.17], "species'_gain_of_bader_electrons_with_the_hole": 1.26, "correction_for_the_hole's_images_already_included_eV": -0.03}}, {"line": "C 1s", "atom": "C2", "which_is": "C in C5H5, bonded to H and 2 C, and to Cu of the surface", "atoms_like_it_with_itself": 4, "bond_lengths_ang": {"H": [1.08], "C": [1.42, 1.43], "surface Cu": [2.21]}, "height_over_the_clean_face's_outermost_heavy_atom_ang": 2.2, "binding_energy_eV": {"r²SCAN": 284.15, "RPBE": 284.14, "PBEsol": 284.21}, "shifts": [{"from": "free MgCp2's C bonded to H, 2 C and Mg", "eV": {"r²SCAN": -1.23, "RPBE": -1.37, "PBEsol": -1.19}, "initial-state_part_in_r²SCAN_eV": 1.39, "final-state_part_in_r²SCAN_eV": -2.62}], "in_r²SCAN": {"bader_charge_without_and_with_the_hole_e": [-0.18, -1.26], "species'_gain_of_bader_electrons_with_the_hole": 0.68, "correction_for_the_hole's_images_already_included_eV": -0.01}}, {"line": "C 1s", "atom": "C3", "which_is": "C in C5H5, bonded to H and 2 C, and to 2 Cu of the surface", "atoms_like_it_with_itself": 1, "bond_lengths_ang": {"H": [1.08], "C": [1.42, 1.42], "surface Cu": [2.42, 2.45]}, "height_over_the_clean_face's_outermost_heavy_atom_ang": 2.2, "binding_energy_eV": {"r²SCAN": 284.29, "RPBE": 284.28, "PBEsol": 284.34}, "shifts": [{"from": "free MgCp2's C bonded to H, 2 C and Mg", "eV": {"r²SCAN": -1.1, "RPBE": -1.24, "PBEsol": -1.06}, "initial-state_part_in_r²SCAN_eV": 1.54, "final-state_part_in_r²SCAN_eV": -2.64}], "in_r²SCAN": {"bader_charge_without_and_with_the_hole_e": [-0.22, -1.26], "species'_gain_of_bader_electrons_with_the_hole": 0.66, "correction_for_the_hole's_images_already_included_eV": -0.01}}, {"line": "C 1s", "atom": "C4", "which_is": "C in C5H5Mg, bonded to H, 2 C and Mg", "atoms_like_it_with_itself": 5, "bond_lengths_ang": {"H": [1.08], "C": [1.42, 1.42], "Mg": [2.35]}, "height_over_the_clean_face's_outermost_heavy_atom_ang": 4.1, "doubt": "The hole draws much of an electron from the slab, although it lies over 4 Å above the surface. That state may be weak in a spectrum, whose main line would then lie higher.", "binding_energy_eV": {"r²SCAN": 284.48, "RPBE": 284.47, "PBEsol": 284.5}, "shifts": [{"from": "free MgCp2's C bonded to H, 2 C and Mg", "eV": {"r²SCAN": -0.9, "RPBE": -1.05, "PBEsol": -0.9}, "initial-state_part_in_r²SCAN_eV": 0.69, "final-state_part_in_r²SCAN_eV": -1.59}], "in_r²SCAN": {"bader_charge_without_and_with_the_hole_e": [-0.27, -1.31], "species'_gain_of_bader_electrons_with_the_hole": 0.56, "correction_for_the_hole's_images_already_included_eV": -0.17}}, {"line": "Cu 2p3/2", "atom": "Cu5", "which_is": "surface Cu bonded to 8 Cu, and to 2 C of the species", "atoms_like_it_with_itself": 2, "bond_lengths_ang": {"Cu": "2.49 to 2.60", "species C": [2.21, 2.42]}, "height_over_the_clean_face's_outermost_heavy_atom_ang": 0.1, "binding_energy_eV": {"r²SCAN": 932.66, "RPBE": 932.65, "PBEsol": 932.65}, "shifts": [{"from": "the substrate's own line", "eV": {"r²SCAN": -0.15, "RPBE": -0.16, "PBEsol": -0.16}, "initial-state_part_in_r²SCAN_eV": -0.32, "final-state_part_in_r²SCAN_eV": 0.17}], "in_r²SCAN": {"bader_charge_without_and_with_the_hole_e": [0.14, 0.62], "correction_for_the_hole's_images_already_included_eV": 0.0}}, {"line": "Cu 2p3/2", "atom": "Cu6", "which_is": "surface Cu bonded to 8 Cu, and to Mg of the species", "atoms_like_it_with_itself": 4, "bond_lengths_ang": {"Cu": "2.44 to 2.52", "species Mg": [2.78]}, "height_over_the_clean_face's_outermost_heavy_atom_ang": 0.0, "binding_energy_eV": {"r²SCAN": 932.67, "RPBE": 932.67, "PBEsol": 932.66}, "shifts": [{"from": "the substrate's own line", "eV": {"r²SCAN": -0.14, "RPBE": -0.14, "PBEsol": -0.15}, "initial-state_part_in_r²SCAN_eV": -0.32, "final-state_part_in_r²SCAN_eV": 0.18}], "in_r²SCAN": {"bader_charge_without_and_with_the_hole_e": [-0.18, 0.27], "range_of_the_like_atoms'_initial-state_shifts_from_this_one_eV": [-0.01, 0.05], "correction_for_the_hole's_images_already_included_eV": 0.0}}, {"line": "Cu 2p3/2", "atom": "Cu7", "which_is": "surface Cu bonded to 8 Cu, and to C of the species", "atoms_like_it_with_itself": 2, "bond_lengths_ang": {"Cu": "2.51 to 2.58", "species C": [2.18]}, "height_over_the_clean_face's_outermost_heavy_atom_ang": 0.1, "binding_energy_eV": {"r²SCAN": 932.66, "RPBE": 932.65, "PBEsol": 932.65}, "shifts": [{"from": "the substrate's own line", "eV": {"r²SCAN": -0.15, "RPBE": -0.16, "PBEsol": -0.16}, "initial-state_part_in_r²SCAN_eV": -0.31, "final-state_part_in_r²SCAN_eV": 0.16}], "in_r²SCAN": {"bader_charge_without_and_with_the_hole_e": [0.14, 0.62], "correction_for_the_hole's_images_already_included_eV": 0.0}}], "agreement_of_the_functionals": {"shifts_whose_sign_they_agree_on": 7, "shifts_whose_sign_they_disagree_on": 0, "their_mean_span": "0.11 eV, or 13% of the shifts' mean size"}, "clean_face's_top_atoms'_binding_energies_in_r²SCAN_eV": ["Cu bonded to 8 Cu, 0.0 Å deep: 932.43", "Cu bonded to 12 Cu, 1.7 Å deep: 932.76"], "structure": {"about": "In Å, with z along the outward normal. The atoms with lines are numbered, and the rest of the species and the slab's nearest atoms follow.", "cell_ang": [[10.07, 0.0, 0.0], [0.0, 10.07, 0.0], [0.0, 0.0, 20.0]], "atoms": ["Mg1 0.00 0.00 0.00", "C2 0.64 -3.88 0.06", "C3 1.49 -5.02 0.07", "C4 -0.34 1.15 2.02", "Cu5 1.44 -3.75 -1.99", "Cu6 1.38 1.21 -2.09", "Cu7 -1.14 -3.76 -2.00", "C -0.69 -5.77 0.06", "C -0.71 -4.34 0.06", "C 0.68 -6.19 0.06", "H -1.53 -6.40 0.32", "H -1.58 -3.74 0.32", "H 0.95 -2.87 0.29", "H 2.56 -5.00 0.25", "H 1.02 -7.19 0.30", "C 0.99 -0.72 1.99", "C 1.01 0.69 2.00", "C -1.18 0.01 2.03", "C -0.36 -1.15 2.01", "H 1.86 -1.37 2.00", "H 1.89 1.31 2.01", "H -0.66 2.18 2.06", "H -2.26 0.02 2.05", "H -0.71 -2.17 2.05", "Cu -1.14 -6.32 -2.00", "Cu 1.44 -6.34 -1.99", "Cu 1.38 -1.23 -2.09", "Cu 0.13 -0.01 -3.87", "Cu 2.63 -2.53 -3.81", "Cu 0.14 2.54 -3.81", "Cu 2.66 -0.01 -3.85", "Cu 2.63 2.52 -3.81", "Cu -2.36 -2.54 -3.82", "Cu -1.13 1.22 -2.11", "Cu 0.14 -2.56 -3.81", "Cu 3.90 1.25 -2.09", "Cu 3.95 -3.78 -2.12", "Cu -3.66 -3.78 -2.11", "Cu -2.35 -5.04 -3.81", "Cu 2.63 -5.04 -3.80", "Cu -1.13 -1.24 -2.11", "Cu 0.14 -5.04 -3.80", "Cu 3.95 3.76 -2.12", "Cu 6.41 3.77 -2.11", "Cu 3.90 -1.27 -2.09", "Cu 1.39 1.25 -5.62", "Cu -3.64 -1.27 -2.09"]}, "run_times": ["the ground state of a slab in VASP, in PBEsol and then RPBE and then r²SCAN (85 atoms): 2,895 s on 16 vCPUs (AMD EPYC).", "a core hole of a slab in VASP, in PBEsol and then RPBE and then r²SCAN, 7 runs (85 atoms): 1,539 to 2,896 s each on 16 vCPUs (AMD EPYC, Intel Xeon)."]}